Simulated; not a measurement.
{"formula": "Li3GaF6", "space_group": "C2/c", "property": "Bader charges", "method": {"name": "r²SCAN, with Bader's analysis of the density", "program": "our DFT code", "known_error": "In our tests on over 100 crystals, our DFT code's and VASP's mean charges of an element differed by 0.01 e in the median, and by about 0.3 e at most, in perchlorates, where our DFT code's match a calculation with all the electrons."}, "notes": ["A Bader charge is not an oxidation state: in a salt it's usually smaller, and in an alloy it also counts how the atoms share the space.", "Our own script averages the atoms' charges, and gives any maximum of the density on a bond between two like atoms of a non-metal or metalloid to those atoms.", "The remaining notes are on the crystal's structure and ground state.", "The gap of a halide in r²SCAN is typically 25 to 35% too narrow, by our tests."], "structure": {"cell": {"a": 14.233, "b": 8.539, "c": 9.915, "beta": 95.56}, "sites": [["Li", "4e", 0, 0.1861, 0.25], ["Li", "8f", 0.0205, 0.3477, 0.5335], ["Li", "8f", 0.1418, 0.1498, 0.77], ["Li", "8f", 0.1688, 0.2949, 0.0506], ["Li", "8f", 0.2029, 0.1419, 0.4317], ["Ga", "4a", 0, 0, 0], ["Ga", "8f", 0.1612, 0.4969, 0.2936], ["F", "8f", 0.0727, 0.0048, 0.1671], ["F", "8f", 0.0735, 0.1642, 0.4338], ["F", "8f", 0.077, 0.1627, 0.938], ["F", "8f", 0.08, 0.4924, 0.9333], ["F", "8f", 0.0917, 0.3398, 0.1946], ["F", "8f", 0.0987, 0.3419, 0.6921], ["F", "8f", 0.2313, 0.3396, 0.8863], ["F", "8f", 0.2389, 0.3451, 0.3907], ["F", "8f", 0.2501, 0.0219, 0.8405]], "relaxed_in": "r²SCAN", "starting_structure": "a measured one from the Crystallography Open Database"}, "values": {"mean_charges_e": {"Li": 0.92, "Ga": 2.2, "F": -0.83}, "mean_basin_volumes_Å3": {"Li": 3.0, "Ga": 6.4, "F": 14.1}}, "ground_state": {"method": "r²SCAN", "program": "our DFT code", "energy_above_hull_meV_per_atom": 0, "magnetic_order": "none"}, "run_times": {"this_property": ["Our DFT code, r²SCAN single point with Bader charges (60 atoms, 72 k-points): 39 s on 16 vCPUs (Intel Xeon)."]}}